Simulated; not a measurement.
{"formula": "ScSe5", "space_group": "Cmcm", "property": "optical response and colour of a metal", "method": {"name": "r²SCAN+rVV10", "program": "dft", "known_error": "In our tests on 21 metals, its reflectance near 633 nm missed the measured one by 4 percentage points in the median, but by 19 to 28 in copper, TiN and AuAl₂, and in an earlier test by 38 in VN."}, "notes": ["The spectrum is that of independent particles, without local fields or spin–orbit coupling. The free electrons' damping isn't calculated, but taken as 0.1 eV. The transitions between bands are smeared by 0.1 eV, and their lifetimes, which would smooth peaks and dips, are left out.", "A reflectance is a flat surface's at normal incidence, and the colour is that of its mirror reflection in daylight. They and ε are means over polarisations. The film is free-standing and has that mean ε, and the sunlight is AM1.5G. The sphere is far smaller than the wavelength, and a value for a range is a mean over photon energy.", "Local fields would change ε most for light polarised perpendicular to its layers.", "The lowest plasmon is taken as the first energy at which ε₁ rises through zero with an ε₂ under 2, or under 5 if that zero is sharp. The strongest peak of energy loss can lie far higher."], "structure": {"cell": {"a": 3.52, "b": 14.296, "c": 12.259}, "sites": [["Sc", "4c", 0, 0.1765, 0.25], ["Se", "4c", 0, 0.82, 0.25], ["Se", "8f", 0, 0.2835, 0.0632], ["Se", "8f", 0, 0.449, 0.6554]], "relaxed_in": "r²SCAN+rVV10", "starting_structure": "a calculated one from the Alexandria database"}, "values": {"unscreened_plasma_energy_of_free_electrons_eV": 3.87, "least_unscreened_plasma_energy_over_polarisations_eV": 0.24, "polarisation_of_plasmon_and_onset": "along a", "lowest_plasmon_eV": 3.57, "interband_onset_eV": null, "width_of_clear_window_above_plasmon_eV": 0.0, "reflectance_percent": {"450 nm": 46, "550 nm": 50, "633 nm": 51, "650 nm": 51}, "permittivity_at_633_nm": {"ε1": -4.2, "ε2": 14}, "interband_ε2": {"0.5 eV": 11, "0.75 eV": 16, "1 eV": 7.9, "1.25 eV": 5.9, "1.5 eV": 10, "2 eV": 13, "3 eV": 3.8, "5 eV": 6.9}, "plasmonic_quality_−ε1/ε2_at_633_nm": 0.3, "colour_CIELAB": {"L*": 76, "a*": -1, "b*": 4, "C*": 4}, "sunlight_absorbed_by_an_opaque_piece_percent": 53, "daylight_through_a_10_nm_film_percent": 42, "width_of_hyperbolic_range_eV": 1.0, "absorption_of_a_small_sphere_in_water_um2_per_um3": {"400 to 700 nm": 22, "700 to 1350 nm": 4.6}, "mean_interband_ε2_from_800_to_2500_nm": 10}, "ground_state": {"method": "r²SCAN+rVV10", "program": "dft", "energy_above_hull_meV_per_atom": 128, "magnetic_order": "none"}, "notes_on_the_results": {"notes": ["The free electrons' plasma energy is 3.87 eV (5.5 along a, 0.2 along b and 3.8 along c). The plasmon is given for light polarised along a, where the crystal conducts best. That polarisation's ε₁ first rises through zero at 1.58 eV, but with an ε₂ of 15 that is too damped to count as a plasmon. The lowest zero that is sharp, or has little loss, is the plasmon at 3.57 eV. By axis, the lowest plasmons are: 3.57 eV (a zero at 1.58 eV is too damped) along a, none under 8 eV (a zero at 5.60 eV is too damped) along b and none under 8 eV (a zero at 1.04 eV is too damped) along c.", "Up to 8 eV, the mean ε₂ of the transitions between bands has local peaks of 22 at 1.8 eV and 8.2 at 4.5 eV. For light polarised along a, the ε₂ of the transitions between bands is already over 1 at 0.3 eV, the lowest energy that is looked at, so no onset is given. It is over 1 at the plasmon, so no clear window, in which it would stay under 1, opens there.", "At 633 nm, by axis, ε is −11 + 15i along a, 7.1 + 0.96i along b and −9.2 + 27i along c. Depending on the polarisation, it reflects 66% along a, 21% along b and 65% along c, a contrast of 45 points.", "Between 0.5 and 5 eV, a small sphere of it in water absorbs with its most prominent peak at 3.08 eV, where its cross-section for each volume is 47 μm² per μm³ and ε is −2.5 + 3.8i for the polarisation that absorbs most. The sphere's plasmon needs ε₁ near −3.5 and a small ε₂.", "From 0.3 eV, the lowest energy that is looked at, to 1.30 eV the crystal is hyperbolic: ε₁ is negative for one polarisation and positive for another, and in both larger in size than ε₂. The loss matters least at 0.43 eV, where ε is −150 + 54i along a, 7.2 + 1.6i along b and −74 + 43i along c. Its upper end is set by the negative ε₁, and just beyond it ε is −8.2 + 8.6i along a. The next widest such range is from 2.38 to 2.67 eV."]}, "run_times": {"this_property": ["r²SCAN+rVV10 single point with independent-particle optics (12 atoms, 192 k-points, 95 empty bands): 17 min on 16 vCPUs (AMD EPYC)."]}}